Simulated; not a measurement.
{"formula": "La3Ni2Zn2Si4", "space_group": "Immm", "property": "orbital make-up of the electronic states", "method": {"name": "r²SCAN, with Löwdin's projections of the states", "program": "our DFT code", "known_error": "In our tests on 61 crystals, our DFT code and VASP agreed within 0.05 eV on a centre and 1 point on a share nine times in ten, but another choice of orbitals often changes a share by 10 to 60% of itself, and typically moves a centre by 0.1 eV, or by 0.3 for an early metal's d and 0.7 for a metal's p."}, "notes": ["Our DFT code projects the states on free atoms' orbitals, made orthogonal by Löwdin's method, and our own script averages over energy, so counts and shares are approximate.", "A shell's centre is the mean energy of the middle 80% of its filled states, over all its element's atoms, and its marks are the means around their 10% and 90% points. Its count includes its share of the bonds, so a formally empty shell has one too.", "In our tests against measurement (in arXiv:1505.05245 and arXiv:2007.11150), r²SCAN put the d states of Zn and Cd 1.6 to 3.2 eV too high.", "Energies are from the Fermi level, and states are counted down to −12 eV, or −17 for La 5d, Zn 3d and Si 3p. A shell may have gaps between its marks, so its centre is a mean and needn't be a level. Weight in a distant band can pull a mark far out, and the centre too.", "Densities of states are of both spins, and are converged to about 5%, except beside narrow peaks and in dips. Those at the Fermi level are averaged over about 0.1 eV, so beside a steep edge they take in its tail.", "The rest of the states lies in shells that aren't named, such as most elements' outer s, or in no orbital, as between the atoms. Most metals' empty p shells aren't projected on, so their neighbours' counts and shares take in part of that weight.", "The d shell of La is wide enough to take in part of the neighbours' states, so its weight in the filled states and at the Fermi level can be too high.", "The f shell of La is empty in the free atom, so its count is mixed in from other states, and its weight in the filled states and at the Fermi level depends much on the projection."], "values": {"filled_shells": {"La 5d": {"electrons_per_atom": 2.4, "centre_eV": -2.34, "lower_mark_eV": -7.5, "upper_mark_eV": -0.3}, "La 4f": {"electrons_per_atom": 0.2, "centre_eV": -1.97, "lower_mark_eV": -5.5, "upper_mark_eV": -0.3}, "Ni 3d": {"electrons_per_atom": 8.9, "centre_eV": -2.06, "lower_mark_eV": -3.3, "upper_mark_eV": -0.7}, "Zn 3d": {"electrons_per_atom": 9.9, "centre_eV": -7.65, "lower_mark_eV": -8.1, "upper_mark_eV": -7.3}, "Si 3p": {"electrons_per_atom": 3.2, "centre_eV": -2.94, "lower_mark_eV": -6.3, "upper_mark_eV": -0.8}}, "states_at_the_fermi_level_per_eV_per_atom": 0.57, "mean_states_per_eV_per_atom_in_ranges_from_the_fermi_level": {"−1.5 to 0 eV": 0.63, "−0.3 to 0 eV": 0.59, "0 to 0.3 eV": 0.58, "0 to 1.5 eV": 0.36}, "shares_at_the_fermi_level_percent": {"La 5d": 41, "Ni 3d": 20, "Si 3p": 18, "La 4f": 4, "the rest": 18}, "states_at_the_fermi_level_per_eV_per_atom_of_its_element": {"La 5d": 0.85, "La 4f": 0.079, "Ni 3d": 0.63, "Zn 3d": 0.012, "Si 3p": 0.28}}, "structure": {"cell": {"a": 4.171, "b": 4.285, "c": 23.938}, "sites": [["La", "2a", 0, 0, 0], ["La", "4j", 0.5, 0, 0.1549], ["Ni", "4i", 0, 0, 0.2495], ["Zn", "4j", 0.5, 0, 0.3993], ["Si", "4i", 0, 0, 0.4503], ["Si", "4j", 0.5, 0, 0.2953]], "relaxed_in": "r²SCAN", "starting_structure": "a calculated one from the Open Quantum Materials Database"}, "ground_state": {"method": "r²SCAN", "program": "our DFT code", "energy_above_hull_meV_per_atom": 21, "magnetic_order": "none"}, "notes_on_the_results": {"notes": ["Within 1.5 eV of the Fermi level the density of states, per eV and atom and averaged over about 0.1 eV, is highest (0.94) at −0.60 eV. It stays above half of that from −1.08 to +0.38 eV. Within 1.5 eV of the Fermi level it is lowest (0.20) at +1.10 eV."]}, "run_times": {"this_property": ["Our DFT code, r²SCAN single point with density of states (11 atoms, 9×9×9 k-mesh, 16×16×16 k-mesh for the density of states): 62 s on 16 vCPUs (AMD EPYC)."]}}